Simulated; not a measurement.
{"formula": "Rb3Ba2PuO6", "space_group": "C2/m", "property": "relaxed structure and formation energy", "method": {"name": "r²SCAN+U (U = 1 eV on Pu)", "program": "dft", "known_error": "On 18 oxides and halides of Np and Pu in our tests, each left out of the fit of its elements' energies, it missed measured formation enthalpies by 0.04 eV per atom on average, but, partly against estimated enthalpies, it put some halides 0.05 to 0.27 too low."}, "notes": ["A learned potential took the relaxation's first steps, and DFT finished it. No distortion of lower symmetry was looked for, except any that an order of spins or orbitals brings, so the crystal may be unstable against one.", "The values with spin–orbit coupling rest on a further run, with no atom moved and the spins started along c. All the others leave it out.", "The hull is built from a list of measured and predicted phases of these elements, in the same method. Most of those were relaxed by a learned potential and then loosely by DFT, which in a few left the potential's cell as it was.", "The energies of the metals with a U, and of O₂, F₂ and Cl₂, each have a shift that is fitted to measured formation enthalpies.", "The density takes Pu's mass number as 244.", "A label such as Rb1 counts that element's sites, in the structure's order.", "The formation energy is relative to bcc Rb, bcc Ba, Pu's fitted energy and O₂'s fitted energy.", "Our list of phases has no other structure of this formula, so none was compared.", "The moments on plutonium are the spins alone, without the orbital moment, which opposes the spin and is usually as large or larger. The real moments on plutonium, and their order, may be quite different, or they may vanish.", "Plutonium has no stable isotope, so this crystal is radioactive.", "The formation energy isn't corrected for spin–orbit coupling.", "In our tests on NpO₂ and PuO₂, the gap in r²SCAN+U was 0.9 to 1.4 eV too narrow (against the measured gaps in McCleskey et al., J. Appl. Phys. 113, 013515, 2013).", "r²SCAN+U can choose the wrong magnetic order, or give one to a crystal that really has none."], "caution": "Some of these results are doubtful; see the notes after them.", "structure": {"cell": {"a": 6.602, "b": 11.428, "c": 6.831, "beta": 108.87}, "sites": [["Rb", "2a", 0, 0, 0], ["Rb", "4g", 0, 0.3361, 0], ["Ba", "4h", 0, 0.1668, 0.5], ["Pu", "2d", 0, 0.5, 0.5], ["O", "4i", 0.2869, 0, 0.6868], ["O", "8j", 0.2, 0.3625, 0.6866]], "relaxed_in": "r²SCAN+U (U = 1 eV on Pu)", "before_relaxation": {"source": "a calculated one from the Alexandria database", "space_group": "C2/m", "cell": {"a": 6.659, "b": 11.546, "c": 6.921, "beta": 108.75}, "sites": [["Rb", "2a", 0, 0, 0], ["Rb", "4g", 0, 0.3394, 0], ["Ba", "4h", 0, 0.1669, 0.5], ["Pu", "2d", 0, 0.5, 0.5], ["O", "4i", 0.2874, 0, 0.6855], ["O", "8j", 0.1985, 0.3636, 0.686]]}}, "values": {"formation_energy_eV_per_atom": -2.519, "energy_above_hull_meV_per_atom": 0, "band_gap_eV": 1.85, "gap_is_direct": true, "least_direct_gap_eV": 1.85, "density_g_per_cm3": 5.93, "volume_Å3_per_atom": 20.32, "magnetic_order": "ferromagnetic", "kind_of_order_is_decided_in_this_method": false, "net_moment_μB_per_formula_unit": 3.0, "band_gap_with_spin_orbit_eV": 1.88, "dimensions_of_bonding": 3, "is_polar": false, "nearest_neighbours_Å": {"Pu–O": 2.18, "Ba–O": 2.7, "Rb–O": 2.85}, "neighbours": {"Rb1": "6 O (4 at 2.87 and 2 at 3.28 Å)", "Rb2": "6 O (2 at 2.85, 2 at 2.87 and 2 at 3.30 Å)", "Ba": "6 O at 2.70 Å", "Pu": "6 O at 2.18 Å [PuO₆ octahedron]", "O1": "1 Pu at 2.18 Å, 2 Ba at 2.70 Å and 3 Rb (2 at 2.85 and 1 at 3.28 Å)", "O2": "1 Pu at 2.18 Å, 2 Ba at 2.70 Å and 3 Rb (2 at 2.87 and 1 at 3.30 Å)"}, "shortest_distances_of_other_pairs_Å": {"Rb–Rb": 3.75, "Ba–Pu": 3.81, "Ba–Ba": 3.81, "Rb–Pu": 3.9, "Rb–Ba": 3.91}, "lowest_mixture_of_other_formulas": [{"formula": "Rb3PuO4", "space_group": "P2/c", "share_of_atoms": 0.667, "formation_energy_eV_per_atom": -2.279, "structure_is_from": "Alexandria"}, {"formula": "BaO", "space_group": "Fm-3m", "share_of_atoms": 0.333, "formation_energy_eV_per_atom": -2.833, "structure_is_from": "the Materials Project"}], "energy_above_that_mixture_meV_per_atom": -55}, "notes_on_the_results": {"notes": ["The lowest orders that were compared lie within 1 meV per magnetic atom of each other, so in this method the crystal would order only below about 10 K, if at all, unless other pairs of spins couple more strongly.", "Through its 6 O, Ba shares edges with 3 Ba and 3 Pu. Through its 6 O, Pu shares edges with 6 Ba. That count leaves out Rb.", "The relaxed crystal is itself among the listed phases, one from Alexandria.", "The magnetic order is undecided, since the lowest states are too close to rank with confidence.", "The gap depends on the order: in r²SCAN+U and on the same k-points, another state, with opposed spins and no net moment, has a gap that is 0.06 eV wider.", "Occupations of the f shells' natural orbitals, out of 1 for each spin, with U = 1 eV on Pu: Pu, majority 0.99 × 3, 0.32, 0.31 × 2, 0.00 and minority 0.21, 0.19 × 2, 0.08, 0.07 × 2, 0.00. These 5f orbitals are found without spin–orbit coupling, which would mix them, so the real states are combinations of them.", "The electrons with a U may settle in several states, and this is the lowest that a search found in this cell.", "The band gap is direct, at the zone-boundary point k = (0.5, 0.5, −0.5). Both edges of the gap belong to the majority spin. The conduction bands are as low at the zone-boundary point k = (0, 1, 0.5), to within 0.01 eV. Here k is in the reciprocal axes of the conventional cell."]}, "run_times": {"relaxation_and_ground_state": ["The learned potential PET-OMat, first guess at the structure, which DFT may not use (12 atoms): 8 s on 4 vCPUs (AMD EPYC).", "r²SCAN+U single point, 12 runs: from 8 s (12 atoms, 3×3×3 k-mesh, light settings) to 51 s (24 atoms, 12 k-points, spin-polarised, light settings) on 4 vCPUs, summing to 5.0 min.", "r²SCAN+U single point, 6 runs (spin-polarised): from 15 s (24 atoms, 18 k-points, light settings) to 37 s (24 atoms, 96 k-points) on 16 vCPUs (AMD EPYC), summing to 2.3 min.", "r²SCAN+U search for the lowest filling of the orbitals, 2 runs (12 atoms, 18 k-points, spin-polarised, light settings): 15 s to 2.0 min each on 4 vCPUs.", "r²SCAN+U relaxation (12 atoms, 36 k-points, spin-polarised, 6 steps): 34 s on 16 vCPUs (AMD EPYC).", "r²SCAN+U single point with band energies, 2 runs (12 atoms, 192 k-points, spin-polarised): 36 s (bands at 100 k-points) and 41 s (bands at 50 k-points) on 16 vCPUs (AMD EPYC).", "r²SCAN+U single point with band energies (12 atoms, 3×3×3 k-mesh, bands at 15 k-points, spin-polarised): 46 s on 4 vCPUs (Intel Xeon).", "r²SCAN+U+SOC single point with band energies (12 atoms, 3×3×3 k-mesh, bands at 15 k-points): 41 s on 16 vCPUs (AMD EPYC).", "Together these used 1.8 vCPU-hours."]}}